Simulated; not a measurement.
{"formula": "CuP2", "space_group": "P2_1/c", "property": "relaxed structure and ground state", "method": {"name": "r²SCAN-L", "program": "VASP 6.6.1", "in_general": "The crystal is relaxed with density functional theory in VASP, a plane-wave PAW code, using r²SCAN-L, a meta-GGA functional that takes the density's Laplacian in place of the orbitals' kinetic energy, with spin. DFT starts from a learned potential's guess (PET-MAD or PET-OMat) where that lies near the starting structure, and from the starting structure too where the guess goes far. A few collinear magnetic orders are tried wherever a moment survives, and the relaxation keeps the starting symmetry unless such an order lowers it. All this is at 0 K, for perfectly ordered crystals, without zero-point energy, spin–orbit coupling, a Hubbard U or long-range dispersion forces. VASP gives the energies, forces and stresses, and our own optimiser moves the atoms and the cell, with the stress corrected for the finite cutoff. With moments it converges badly in VASP at these settings. In our tests on 16 small magnets a tenth of its runs failed, and only four crystals had a result after four or more hours on 16 CPUs. Four elements that it doesn't take here converged in it to energies that seem too low by over 0.1 eV per atom, and a compound could do the same.", "caveats": ["In our tests this functional took one or more elements, which it isn't run on, to energies that seem too low by over 0.1 eV per atom. A compound could do the same."]}, "values": {"volume_Å3_per_atom": 16.19, "density_g_per_cm3": 4.29, "formation_energy_eV_per_atom": -0.135, "band_gap_eV": 0.97, "least_direct_gap_eV": 0.99, "magnetic_order": "none"}, "structure": {"cell": {"a": 5.787, "b": 4.821, "c": 7.532, "beta": 112.41}, "sites": [["Cu", "4e", 0.1473, 0.0398, 0.421], ["P", "4e", 0.2457, 0.7204, 0.7004], ["P", "4e", 0.4072, 0.1151, 0.0811]], "relaxed_in": "r²SCAN-L", "starting_structure": "a measured one from the Crystallography Open Database", "before_relaxation": {"space_group": "P2_1/c", "cell": {"a": 5.802, "b": 4.807, "c": 7.525, "beta": 112.68}, "sites": [["Cu", "4e", 0.1435, 0.0395, 0.4158], ["P", "4e", 0.2493, 0.7212, 0.6989], ["P", "4e", 0.4066, 0.1147, 0.0805]]}}, "measured": ["Measured at an unlisted temperature: a = 5.802 Å, b = 4.807 Å, c = 7.525 Å and β = 112.68° (Acta Chemica Scandinavica 19, 229, 1965; COD 1541349). The relaxed volume is 0.3% larger. In the measured cell, the relaxed fractional coordinates put every atom within 0.04 Å of its measured place."], "notes_on_the_results": {"notes": ["Relaxed CuP₂: space group P2_1/c, 12 atoms in the primitive cell, 16.19 Å³ per atom, 4.29 g/cm³", "Neighbours: Cu has 4 P at 2.26 to 2.49 Å and 1 Cu at 2.45 Å [CuP₄, with angles of 96 to 120°]. P1 has 2 P at 2.20 and 2.22 Å and 3 Cu (1 at 2.32, 1 at 2.40 and 1 at 2.49 Å). P2 has 3 P (1 at 2.20, 1 at 2.21 and 1 at 2.22 Å) and 1 Cu at 2.26 Å.", "Formation energy: −0.135 eV per atom, from fcc Cu (space group Fm-3m) and black P (space group Cmce; measured enthalpies usually start from red P or else from white P, which lies higher).", "Magnetism: no moments survive from a start with parallel spins.", "Band gap (r²SCAN-L): 0.97 eV, indirect, from a point near k = (0.04, 0.32, −0.02) to a point near k = (0.07, 0, 0.19). The least direct gap is 0.99 eV, at a point near k = (0, 0, 0.19). Here k is in the reciprocal axes of the conventional cell."]}, "run_times": {"this_calculation": ["VASP, r²SCAN-L single point (12 atoms, 24 k-points, spin-polarised, light settings): 2.2 min on 4 vCPUs (AMD EPYC).", "VASP, r²SCAN-L single point (12 atoms, 96 k-points): 2.5 min on 16 vCPUs (Intel Xeon).", "The learned potential PET-OMat, finite-difference Hessian to precondition DFT's relaxation, 2 runs (12 atoms): 9 to 10 s each on 4 vCPUs (Intel Xeon).", "VASP, r²SCAN-L relaxation, 2 runs (12 atoms): 3.5 min (24 k-points, 4 steps) and 6.3 min (96 k-points, 3 steps) on 16 vCPUs.", "VASP, r²SCAN-L single point with band energies (12 atoms, 48 k-points, bands at 249 k-points): 6.9 min on 16 vCPUs (AMD EPYC).", "Together these used 5.3 vCPU-hours."]}}